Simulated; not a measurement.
{"formula": "CdMnPa2O8", "space_group": "C2", "property": "electric field gradients and quadrupole couplings", "method": {"name": "r²SCAN", "program": "dft", "known_error": "In our tests on 74 crystals, none a known magnet or with a U, 83 quadrupole couplings lay typically 10% from the measured ones, but small ones can be far off, and in four salts with nearly degenerate d orbitals Fe's Mössbauer splittings were mostly 1.6 to 3 times too large."}, "notes": ["The gradients are for atoms at rest. Vzz is the tensor's principal value of largest size. A coupling is the size of eQVzz/h, for the isotope's tabulated quadrupole moment Q (Stone, IAEA, INDC(NDS)-0833, 2021). A site's number counts its element's sites in the structure's order.", "Spin–orbit coupling is left out, which can move the gradients at and beside Pa. In our tests it moved some heavy elements' by next to nothing, and Bi's in Bi₂Se₃ by over half.", "The gradients are those of the magnetic state, whose order, uneven filling of the orbitals or slight distortion can give a site a gradient or an asymmetry that the structure's symmetry forbids. Where it makes a site's atoms differ, the largest is given. An NQR line leaves out the hyperfine field of that order, which would split it.", "The remaining notes are on the crystal's structure and ground state.", "Few compounds of Pa have been made, so a missing competing phase is likelier than usual.", "r²SCAN can choose the wrong magnetic order, or give one to a crystal that really has none."], "caution": "Some of these results are doubtful; see the notes after them.", "structure": {"cell": {"a": 6.894, "b": 10.922, "c": 5.23, "beta": 131.01}, "sites": [["Cd", "2a", 0, 0, 0], ["Mn", "2b", 0, 0.6982, 0.5], ["Pa", "2a", 0, 0.4874, 0], ["Pa", "2b", 0, 0.2407, 0.5], ["O", "4c", 0.1857, 0.3913, 0.8663], ["O", "4c", 0.2151, 0.6518, 0.9695], ["O", "4c", 0.2195, 0.8141, 0.555], ["O", "4c", 0.2483, 0.5866, 0.4919]], "relaxed_in": "r²SCAN", "starting_structure": "a calculated one from the Alexandria database"}, "values": {"sites": {"Cd": {"Vzz_1e21_V_per_m2": -8.72, "asymmetry": 0.2}, "Mn": {"Vzz_1e21_V_per_m2": 2.01, "asymmetry": 0.87, "Vzz_axis": "along a", "isotope": "55Mn", "quadrupole_coupling_size_MHz": 16.0, "highest_NQR_line_MHz": 4.33}, "Pa1": {"Vzz_1e21_V_per_m2": null}, "Pa2": {"Vzz_1e21_V_per_m2": null}, "O1": {"Vzz_1e21_V_per_m2": 3.35, "asymmetry": 0.67, "isotope": "17O", "quadrupole_coupling_size_MHz": 2.08, "highest_NQR_line_MHz": 0.58}, "O2": {"Vzz_1e21_V_per_m2": 5.79, "asymmetry": 0.17, "isotope": "17O", "quadrupole_coupling_size_MHz": 3.58, "highest_NQR_line_MHz": 1.07}, "O3": {"Vzz_1e21_V_per_m2": 7.92, "asymmetry": 0.19, "isotope": "17O", "quadrupole_coupling_size_MHz": 4.9, "highest_NQR_line_MHz": 1.46}, "O4": {"Vzz_1e21_V_per_m2": 3.75, "asymmetry": 0.45, "isotope": "17O", "quadrupole_coupling_size_MHz": 2.32, "highest_NQR_line_MHz": 0.672}}}, "ground_state": {"method": "r²SCAN", "program": "dft", "energy_above_hull_meV_per_atom": 106, "magnetic_order": "antiferromagnetic"}, "notes_on_the_results": {"notes": ["In 10²¹ V/m², Vzz comes out as −59.9 (asymmetry 0.93) at Pa1 and +8.2 (asymmetry 0.09) at Pa2. That isn't given as a value, since the f shell may be partly filled, and this calculation can't be relied on for which of its orbitals are filled.", "By Löwdin's projections, Mn's d orbitals hold 5.00 electrons, and dxy + dx²−y² − (dxz + dyz)/2 − dz² is +0.07, with z along the axis of Vzz. These counts move charge from anions to cations, so they compare only between sites with like neighbours, and to about 0.03 electron. A positive imbalance makes Vzz more positive, but uneven p orbitals, which aren't counted, often outweigh it.", "Where the asymmetry is near 1, Vzz's sign and axis say little.", "The remaining notes are on the crystal's structure and ground state.", "The crystal's relaxation began in space group I-4 with 12 atoms in the primitive cell, and didn't keep that symmetry.", "Without a U, the gap in r²SCAN of a compound with moments on an open d shell can be several times too narrow."]}, "run_times": {"this_property": ["r²SCAN single point with electric field gradients (24 atoms, 144 k-points, spin-polarised): 1.7 min on 16 vCPUs (Intel Xeon).", "r²SCAN single point (24 atoms, 144 k-points, spin-polarised): 1.7 min on 16 vCPUs (Intel Xeon).", "Together these used 54 vCPU-minutes."]}}